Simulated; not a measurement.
{"defect": "a dangling bond on In, backed by two P and one O", "passivant": "Cl", "place": "0.4 Å into the InP from interface 1, the upper cation-terminated (001) face of InP under Al₂O₃", "stack": "Al₂O₃ on In-terminated InP(001)", "series": ["one dangling bond's passivants (at H114, a dangling bond on In, backed by two P and one O) in a stack of Al₂O₃ on In-terminated InP(001), by the passivant", "Cl on the dangling bonds in a stack of Al₂O₃ on In-terminated InP(001)"], "model": "The clean cell has 262 atoms and is 11.8 × 11.8 Å in the plane. It repeats 19 Å of InP and 13 Å of amorphous Al₂O₃, with no vacuum. The cell is a periodic stack of 19 Å of InP(001), at its own r²SCAN lattice in the plane, and 13 Å of amorphous Al₂O₃, of about 3.2 g/cm³. The channel's two faces have 34 In–O and 2 In–H bonds. The film has just enough oxygen to close every shell. The learned potentials NEP89 and PET-MAD melted the film and cooled it over about 140 ps, with restraints that kept the faces' chosen bonds, the layers and a small dipole, and kept it from crystallising. It was chosen from several such quenches for a clean gap and a weak field in the channel, in r²SCAN, as Al₂O₃ on cation-terminated In₀.₅Ga₀.₅As(001), whose elements were then changed. r²SCAN made and undid 12 defects in it, to let it settle, and relaxed its atoms and its period. A real interface has many local structures, and this is only one model. The disorder of so small a cell leaves a built-in field of about 0.5 V/nm in the film, in HSE06, which shifts its levels with depth.", "method": "Plane-wave PAW DFT in our DFT code, with waves that fade out about a cutoff of 510 eV and end at 561, the one k-point (¼, ¼, ¼) and 0.01 eV of Gaussian smearing. The meta-GGA r²SCAN and the screened hybrid HSE06 each relaxed all the atoms, at a fixed lattice. The learned potential PET-MAD, which knows no charge, relaxed 9 starts of the bare defect and 40 with the passivant, and proposed their forms. Rough neutral single points, and then the relaxed states' orbitals, suggested which charges could be stable with the Fermi level between about -1.6 and 2.9 eV on HSE06's scale below. No charge past ±4 was tried, nor past ±2 in a cell that differs from the clean one only by an O atom or an added H. r²SCAN relaxed the likeliest forms, and any that were built by rule, with the charge +1, 0 or −1 when bare and +2, +1, 0, −1 or −2 with the passivant. In each charge that the passivated one held, it also relaxed any new form among the lowest two that another learned potential found from those forms and 32 or more distortions. For the passivated defect that search had two rounds, whose starts and forms are counted together, repeats included. The second had more and other distortions, and handed up to twice as many forms to r²SCAN. HSE06 relaxed the lowest of them, and further starts. Each charge's lowest state was then solved again with a free spin and a search for lower electronic states. A charge counts only if it stays at the defect, and its periodic images are removed by this study's own solution of Komsa and Pasquarello's model for layered dielectrics. The single points are only of the charges that HSE06 holds. So small a cell can't show a shallow level. A layer's band edges are calculated apart, in the same functional on a k-mesh, and lined up by the potential at its inner atoms. They are the bulk material's, and lack a thin layer's confinement, though a monolayer's are those of the lone sheet. A crystal's have r²SCAN's shift from spin–orbit coupling, which nothing else has, and a glass's lie in the tails of its bands. No energy has vibrations or temperature.", "known_errors": "Against 10 measured activation energies of H₂'s reaction with dangling bonds and of the H's loss, with zero-point terms, HSE06 was 0.35 eV off on average (16% of their size). That missed our marks, but beat predicting no change between like cases. The others' mean misses were: HISS 0.36 eV (17%), r²SCAN 0.39 eV (18%). At the Si and Ge of a channel, its barriers counted from H₂ in the gas were on average 0.33 eV too low (21%), and its energies to free an H atom 0.48 eV too high (18%). Some of the measured barriers count from H₂ dissolved in the oxide, which could move that first error by 0.1 eV (6%) either way. Those are all in Si, SiGe, SiC or SiO₂, and no other material's, passivant's or step's energy was checked. r²SCAN's anharmonic X–H stretches were on average 2.6% from 12 measured ones, some of them on free surfaces. That failed our check, as it did no better between like cases than predicting no change. Against 10 measured levels of dangling bonds at Si and SiC under SiO₂, HSE06 was 0.58 eV off on average (28% of the gap). That failed our check, as it did no better between like cases than predicting no change. On Si its +1/0 levels were on average 0.31 eV too low (28%), and its 0/−1 levels 0.13 eV too high (12%). On SiC those of a C adatom over a second-layer C, which may not be the measured centre, were 2.01 eV too high (62%). Against 46 measured levels of main-group defects in bulk crystals, placed in the middle of such stacks' channels, HSE06 gave a value for 43, and was 0.13 eV off on average (7% of the gap). That missed our marks, but beat predicting no change between like cases. Against 24 measured levels of transition metals placed likewise, HSE06 was 0.18 eV off on average (13% of the gap). That passed our check. Against 9 measured levels in insulators, which are less surely assigned, HSE06 gave a value for 7, and was 0.54 eV off on average (8% of the insulator's calculated gap), mostly too low. That missed our marks, but beat predicting no change between like cases. Against 36 measured valence offsets at insulators, HSE06 was 0.73 eV off on average (36% of their size), mostly too low. That missed our marks, but beat predicting no change between like cases. HSE06's isotropic hyperfine couplings were a median of 22% from 9 measured ones. That missed our marks, but beat predicting no change between like cases. This stack's HSE06 barrier for electrons from the valence edge of InP into amorphous Al₂O₃, as a mean over its interfaces, is 0.16 eV (4%) over the median of 2 laboratories' measurements, which span 0.6 eV. A 4×4 k-mesh moved r²SCAN's formation energies of seven defects by up to 0.03 eV (about 1%) in a stack on Si that is 12 Å wide, and a Si vacancy's by 0.18 eV (about 5%) in one of 11 Å. The search for forms had one round unless the method says two, and it can miss a lower one, above all in a glass. After one round, a harder search put some charge over 0.1 eV lower in r²SCAN in 18 of 70 random defects, by 0.55 eV on average (19% of those formation energies) and up to 1.3. After two, a third round did so in 8 of 50 others, by 0.47 eV on average (23% of those formation energies) and up to 1.0. A state with fewer than two unpaired electrons had our DFT code's light search for lower electronic states, and its standard one lowered none of 180 such states. In 139 defects, VASP's r²SCAN levels on the same structures differed by 0.02 eV on average (0.8% of the first layer's HSE06 gap). In 73 cases drawn at random, a wider search from another seed found a passivated form over 0.1 eV lower in r²SCAN for 21, by up to 3.44 eV (74% of its binding energy). In 69 cases, VASP's r²SCAN binding energy on the same structures differed by 0.03 eV on average (0.5%).", "notes": ["The stack was built round an H atom at this site, so a larger passivant may have less room than one that was there as the insulator grew.", "In each charge the search preferred forms in which the passivant stays as a cap on that atom. One with other bonds can be lower.", "In HSE06 the passivant isn't only a cap, as it also bonds to other atoms: in charge 0, In99. Such a charge's energies aren't those of one bond.", "Bare: In HSE06's charge +1 the stack has rebonded well beyond the defect, and an atom over 5 Å away has moved by over 1 Å. Its energy and levels include that rearrangement.", "Bare: At a level outside the gap of InP, one of the two charges would in time give its carrier to those bands. It stays at the defect here, since this thin cell's gap is wider or its own atoms hold it.", "With the passivant: Other charges were tried only in r²SCAN, which gave none that HSE06 took up. This cell can't show a shallow level."], "conventions": "Edges, levels and orbitals count from each functional's own valence edge of InP, where that layer comes nearest to the bare defect. A built-in field makes that edge vary with depth, which moves any energy that changes the charge. A binding energy is what it takes to remove the passivant, and a reaction energy is negative where passivation gives energy off. An energy at an edge or at mid-gap has the Fermi level there in InP, and each defect in its lowest held charge. Atoms keep their numbers in the clean stack, added ones follow those, and z runs across the layers. Each near atom is at its periodic image nearest the defect, so a bond may cross the cell's edge. An IAO charge is an atom's charge in our DFT code's intrinsic atomic orbitals.", "band_edges_eV": {"HSE06": {"InP": {"valence": 0.0, "conduction": 1.32}, "amorphous Al₂O₃": {"valence": -1.72, "conduction": 3.72}}, "HISS": {"InP": {"valence": 0.0, "conduction": 1.7}, "amorphous Al₂O₃": {"valence": -2.18, "conduction": 4.32}}, "TASK": {"InP": {"valence": 0.0, "conduction": 1.78}, "amorphous Al₂O₃": {"valence": -1.25, "conduction": 4.87}}, "r²SCAN": {"InP": {"valence": 0.0, "conduction": 1.0}, "amorphous Al₂O₃": {"valence": -1.15, "conduction": 3.22}}, "G₀W₀ from HSE06, in the bulk crystal, on HSE06's scale, with no like correction to the defect's levels": {"known_error": "G₀W₀'s edges aren't shown to be better than the hybrids'. It has no vertex terms or vibrations, its gap of Si is 1.41 eV, or 26% over the 1.12 measured at room temperature, and a start from r²SCAN made seven crystals' gaps 6 to 15% narrower.", "InP": {"valence": -0.57, "conduction": 0.9}}}, "binding_energy_eV": {"against a free Cl atom": {"with both in charge 0": {"HSE06": 3.91, "HISS": 3.98, "r²SCAN": 4.12}, "at the valence edge": {"HSE06": 2.59, "HISS": 2.49, "r²SCAN": 3.13}, "at mid-gap": {"HSE06": 3.25, "HISS": 3.34, "r²SCAN": 3.63}, "at the conduction edge": {"HSE06": 3.91, "HISS": 3.98, "r²SCAN": 4.12}}}, "reaction_energy_at_mid-gap_eV": {"exchanging atoms with Cl₂ molecules": {"HSE06": -1.95, "HISS": -2.13, "r²SCAN": -2.34}}, "effect on the gap of InP": {"bare, it has a deep level in the gap; with the passivant, it is neutral across the gap": ["HSE06", "HISS", "r²SCAN"]}, "lowest_held_charges_as_the_Fermi_level_rises_through_that_gap": {"bare": {"HSE06": ["+1", "0"], "HISS": ["+1", "0"], "TASK": ["+1", "0", "−1"], "r²SCAN": ["+1", "0"]}, "passivated": {"HSE06": ["0"], "HISS": ["0"], "r²SCAN": ["0"]}}, "charge_transition_levels_eV": {"bare": {"0/−1": {"HSE06": 1.44, "HISS": 1.72, "TASK": 1.39, "r²SCAN": 1.17}}, "passivated": "No deep level was found."}, "agreement_of_the_functionals": {"spread_of_the_binding_energy_at_mid-gap": "0.38 eV, or 12% of HSE06's binding energy", "all_give_the_reaction_with_the_elements_one_sign": true, "all_give_one_effect_on_the_gap": true}, "bare_at_mid-gap_in_HSE06": [{"charge": "+1", "net_spin_moment_mu_B": 0, "atoms": [{"atom": "In102", "bonds_angstrom": {"O108": 2.072, "P94": 2.462, "P93": 2.551}, "bond_angles_degrees": [110.5, 121.4, 124.2], "iao_charge": 0.74, "iao_charge_in_the_clean_stack": 0.58}, {"atom": "P94", "bonds_angstrom": {"In102": 2.462, "In81": 2.561, "In86": 2.586}, "bond_angles_degrees": [90.2, 100.1, 109.5], "iao_charge": -0.36, "iao_charge_in_the_clean_stack": -0.35}, {"atom": "In97", "bonds_angstrom": {"O109": 2.044, "O107": 2.089, "O112": 2.211, "P91": 2.562}, "bond_angles_degrees": [81.3, 96.4, 103.8, 114.3, 116.6, 141.4], "iao_charge": 1.03, "iao_charge_in_the_clean_stack": 0.86}, {"atom": "In99", "bonds_angstrom": {"O105": 2.066, "O111": 2.146, "P89": 2.468, "P96": 2.773}, "bond_angles_degrees": [81.9, 103.3, 106.0, 113.2, 118.3, 134.4], "iao_charge": 0.9, "iao_charge_in_the_clean_stack": 1.0}, {"atom": "O184", "bonds_angstrom": {"Al202": 1.724, "Al143": 1.806, "Al207": 1.85}, "bond_angles_degrees": [88.0, 131.8, 132.0], "iao_charge": -0.91, "iao_charge_in_the_clean_stack": -0.9}, {"atom": "O112", "bonds_angstrom": {"Al180": 1.783, "In100": 2.121, "In97": 2.211}, "bond_angles_degrees": [105.9, 120.6, 126.3], "iao_charge": -0.86, "iao_charge_in_the_clean_stack": -0.88}, {"atom": "Al143", "bonds_angstrom": {"O105": 1.723, "O162": 1.746, "O238": 1.783, "O184": 1.806}, "bond_angles_degrees": [85.5, 94.9, 107.0, 110.3, 118.0, 131.8], "iao_charge": 1.31, "iao_charge_in_the_clean_stack": 1.32}], "new_bonds_angstrom": {"In97–O112": 2.21, "Al143–O184": 1.81}, "broken_bonds_angstrom": {"P94–In97": 3.37, "In99–O184": 3.08, "O112–Al143": 2.78}, "largest_move_of_a_host_atom_angstrom": {"within 5 Å": 0.6, "beyond": 1.04}, "localised_orbitals": [{"eV": 2.22, "spin": "both", "filling": 0.0, "share_on_the_near_atoms": 0.56, "largest_shares": {"In102": 0.24, "P93": 0.05, "In85": 0.04, "In86": 0.04}}], "included_correction_for_periodic_images_eV": 0.06}], "passivated_in_HSE06": [{"charge": "0", "net_spin_moment_mu_B": 0, "atoms": [{"atom": "Cl263", "bonds_angstrom": {"In102": 2.557, "In99": 2.719}, "bond_angles_degrees": [117.9], "iao_charge": -0.28}, {"atom": "In102", "bonds_angstrom": {"O108": 2.127, "P94": 2.493, "Cl263": 2.557, "P93": 2.58}, "bond_angles_degrees": [84.6, 104.1, 112.0, 114.5, 119.0, 121.9], "iao_charge": 0.7, "iao_charge_in_the_clean_stack": 0.58}, {"atom": "P94", "bonds_angstrom": {"In102": 2.493, "In81": 2.542, "In86": 2.545}, "bond_angles_degrees": [95.6, 100.6, 106.8], "iao_charge": -0.39, "iao_charge_in_the_clean_stack": -0.35}, {"atom": "In97", "bonds_angstrom": {"O109": 2.047, "O107": 2.084, "O112": 2.209, "P91": 2.553}, "bond_angles_degrees": [81.5, 96.3, 103.7, 114.0, 118.3, 139.7], "iao_charge": 1.04, "iao_charge_in_the_clean_stack": 0.86}, {"atom": "In99", "bonds_angstrom": {"O105": 2.131, "O111": 2.187, "P89": 2.505, "Cl263": 2.719, "P96": 2.769}, "iao_charge": 0.87, "iao_charge_in_the_clean_stack": 1.0}, {"atom": "O184", "bonds_angstrom": {"Al202": 1.724, "Al143": 1.796, "Al207": 1.848}, "bond_angles_degrees": [88.1, 129.9, 134.4], "iao_charge": -0.91, "iao_charge_in_the_clean_stack": -0.9}, {"atom": "O112", "bonds_angstrom": {"Al180": 1.786, "In100": 2.13, "In97": 2.209}, "bond_angles_degrees": [105.4, 120.0, 128.8], "iao_charge": -0.86, "iao_charge_in_the_clean_stack": -0.88}, {"atom": "Al143", "bonds_angstrom": {"O105": 1.717, "O162": 1.746, "O238": 1.788, "O184": 1.796}, "bond_angles_degrees": [86.0, 95.0, 109.2, 110.0, 117.3, 130.0], "iao_charge": 1.3, "iao_charge_in_the_clean_stack": 1.32}], "new_bonds_angstrom": {"In97–O112": 2.21, "In99–Cl263": 2.72, "In102–Cl263": 2.56, "Al143–O184": 1.8}, "broken_bonds_angstrom": {"P94–In97": 3.46, "In99–O184": 3.04, "O112–Al143": 2.84}, "largest_move_of_a_host_atom_angstrom": {"within 5 Å": 0.85, "beyond": 1.07}, "included_correction_for_periodic_images_eV": 0.0, "near_atoms_angstrom": {"In102": [-0.49, -1.02, -0.6], "Cl263": [0.49, 1.02, 0.6], "P93": [-1.91, 0.72, -1.87], "O108": [-1.47, -2.4, 0.69], "P94": [1.26, -2.38, -1.73], "O182": [-0.7, -0.74, 3.23], "In99": [2.87, 1.99, -0.3], "O231": [2.19, -1.35, 2.56], "Al241": [-1.27, -2.39, 2.51], "O111": [3.37, 0.81, 1.48], "Al147": [1.03, -0.55, 3.67], "In103": [-2.91, 2.58, -0.45], "O115": [-3.11, 1.95, 1.56], "P96": [1.2, 3.6, -1.8], "In81": [2.49, -0.81, -3.31], "O155": [1.68, 1.09, 3.95], "Al202": [3.06, 1.67, 2.98], "O107": [4.15, -1.9, 0.43], "P89": [4.16, 0.67, -2.0], "In101": [-3.18, -3.52, 0.01], "O184": [2.55, 3.23, 2.46], "In86": [-0.33, -3.52, -3.36], "O109": [2.39, -3.98, 1.86], "In97": [3.65, -3.91, 0.24], "O105": [3.89, 3.84, -0.01], "Al143": [3.43, 4.48, 1.51], "Al207": [1.58, 4.6, 3.24], "O162": [1.94, 5.4, 1.57], "P91": [3.95, -5.03, -2.03], "O238": [4.85, 4.52, 2.59], "Al180": [-5.24, -4.78, 1.89], "In100": [5.38, 5.11, -0.82], "O112": [5.27, -5.31, 0.78]}}], "higher_forms_with_the_passivant": {"charge 0": {"HSE06": [{"eV_higher": 0.08, "net_spin_moment_mu_B": 0, "new_bonds_angstrom": {"In102–Cl263": 2.48}}], "r²SCAN": [{"eV_higher": 0.08, "net_spin_moment_mu_B": 0, "new_bonds_angstrom": {"In102–Cl263": 2.49}}]}}, "charges_tried_and_not_held_with_the_passivant": {"r²SCAN": {"+2": "a hole lay in the stack's own filled states, wholly or in part", "+1": "a hole lay in the stack's own filled states, wholly or in part", "−1": "an electron lay in the stack's own empty states, wholly or in part", "−2": "an electron lay in the stack's own empty states, wholly or in part"}}, "run_times": ["r²SCAN relaxation in our DFT code, 9 runs (261 to 262 atoms): 101 to 369 s each on 16 vCPUs (AMD EPYC).", "search of the defect's forms with the learned potential PET-MAD, 3 runs (261 to 262 atoms): 127 to 287 s each on 16 vCPUs (AMD EPYC, Intel Xeon).", "r²SCAN single point with a search for lower states in our DFT code, 4 runs (261 to 262 atoms): 168 to 604 s each on 16 vCPUs (AMD EPYC).", "r²SCAN rough single points on the proposed forms in our DFT code, 5 runs (261 to 262 atoms): 40 to 170 s each on 16 vCPUs (AMD EPYC, AMD EPYC 9755, Intel Xeon, Intel Xeon 6975P-C).", "HSE06 relaxation in our DFT code (262 atoms): 233 s on 32 vCPUs (AMD EPYC).", "HSE06 single point with a search for lower states in our DFT code, 2 runs (261 to 262 atoms): 45 to 54 s each on one H200.", "HSE06 relaxation in our DFT code, 3 runs (261 atoms): 19 to 36 s each on one H200.", "HSE06 relaxation in our DFT code, 4 runs (261 to 262 atoms): 19 to 31 s each on one H100.", "HSE06 single point with a search for lower states in our DFT code, 3 runs (261 to 262 atoms): 46 to 91 s each on one H100.", "HISS single point with a search for lower states in our DFT code, 3 runs (261 to 262 atoms): 61 to 99 s each on one H200.", "HISS single point with a search for lower states in our DFT code, 2 runs (261 to 262 atoms): 61 to 73 s each on one H100.", "TASK single point with a search for lower states in our DFT code, 4 runs (261 to 262 atoms): 163 to 592 s each on 16 vCPUs (AMD EPYC).", "r²SCAN relaxation in our DFT code, 11 runs (262 atoms): 12 to 25 s each on one H100.", "relaxations with a learned potential, and not DFT, 2 runs (262 atoms): 6 to 13 s each on one shared H100.", "r²SCAN single point with a search for lower states in our DFT code (262 atoms): 14 s on one H100."]}